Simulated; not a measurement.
{"formula": "AgCd2GaSe4", "space_group": "I-42m", "property": "phonon-limited carrier mobility", "of": {"carriers": "electrons"}, "method": {"name": "Iterated Boltzmann equation with all phonons and electron–phonon matrix elements in PBEsol at the structure given, dipoles and quadrupoles included, on bands that our own script fitted to HSE06's, without spin–orbit coupling", "program": "ABINIT 10.8.3, and our DFT code for HSE06's bands", "known_error": "It leaves out defects, dopants and two-phonon scattering, and in our tests on ten mobilities it gave 0.7 to 3.2 times the measured value, and typically 1.7 times."}, "notes": ["The conductivity mass is the harmonic mean over three axes.", "Values without an axis are means over directions.", "The acoustic phonons' share is that of the resistivity's mean over directions, on the coarser mesh of wavevectors.", "The remaining notes are on the crystal's structure and ground state.", "r²SCAN+rVV10 puts Cu's and Ag's filled d levels too high, so such a compound's gap is typically 0.6 to 1.1 eV too narrow, and can close."], "caution": "Some of these results are doubtful; see the notes after them.", "structure": {"cell": {"a": 6.056, "c": 11.52}, "sites": [["Ag", "2a", 0, 0, 0], ["Cd", "4d", 0, 0.5, 0.25], ["Ga", "2b", 0, 0, 0.5], ["Se", "8i", 0.2333, 0.2333, 0.383]], "relaxed_in": "r²SCAN+rVV10", "starting_structure": "a calculated one from the Alexandria database"}, "values": {"drift_mobility_300K_cm2_per_V_s": 1100, "drift_mobility_by_axis_300K_cm2_per_V_s": {"a": 1100, "c": 1200}, "weighted_mobility_300K_cm2_per_V_s": 45, "diffusion_coefficient_300K_cm2_per_s": 28, "momentum_relaxation_time_300K_fs": 80, "acoustic_branches_share_of_resistance_to_nearest_5_percent": 0, "conductivity_mass_300K_in_electron_masses": 0.13, "conductivity_mass_by_axis_300K_in_electron_masses": {"a": 0.13, "c": 0.12}, "density_of_states_mass_of_all_valleys_300K_in_electron_masses": 0.12, "effective_density_of_states_300K_1e19_per_cm3": 0.1, "modelled_seebeck_coefficient_at_1e18_per_cm3_300K_microvolt_per_K": -210, "modelled_highest_power_factor_300K_microwatt_per_cm_K2": 7.8, "electronic_permittivity": 6.7, "static_permittivity": 10.0, "highest_phonon_energy_meV": 32}, "ground_state": {"method": "r²SCAN+rVV10", "program": "our DFT code", "energy_above_hull_meV_per_atom": 2, "magnetic_order": "none"}, "notes_on_the_results": {"notes": ["The electrons lie in one valley at Γ.", "The permittivities are PBEsol's, with its gap widened by 1.11 eV, as much as HSE06 widens it between PBEsol's edges. 1/ε∞ − 1/ε₀, together with the polar phonons' energy, sets how strongly those of long wavelength scatter. At shorter wavelengths the scattering keeps more of PBEsol's own screening.", "The Seebeck coefficient and the power factor are from a model with these carriers alone, in which the conductivity is a power of the energy, fitted to the Boltzmann equation's solution. The power factor is the highest within the doping that the model covers, at about 2 × 10¹⁸ per cm³. The model leaves out scattering by dopants, screening by their carriers, and phonon drag. In our tests on 19 samples of seven crystals, within the doping that it covers, it gave 0.3 to 1.4 times the measured Seebeck coefficients, and typically 0.8 times. It gave 1.2 to 6 times four measured power factors.", "With PBEsol's own bands (conductivity mass 0.062 mₑ) and electronic permittivity (8.6), the mobility would be about 3.9 times as high. With a third as many wavevectors for the carriers, the mobility is 8% higher. That is for the mean. The coarser mesh gives 1,200 in the basal plane and 1,300 along c.", "PBEsol's direct gap at the edge is only 0.33 eV, so it mixes the valence and conduction states too much, which tends to make the mobility too high."]}, "run_times": {"this_property": ["ABINIT, PBEsol search for band valleys with its ground state (8 atoms): 15 min on 32 vCPUs (AMD EPYC).", "ABINIT, PBEsol DFPT electron–phonon coupling with its ground state and iterative Boltzmann mobilities (8 atoms, 3×3×3 q-mesh, k-meshes up to 80×80×80 near the band edge): 6.4 h on 60 vCPUs (AMD EPYC)."]}}